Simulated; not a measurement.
{"formula": "CeRh3", "space_group": "Pm-3m", "property": "relaxed structure and ground state", "method": {"name": "PBE+D3", "program": "dft", "in_general": "The crystal is relaxed with density functional theory in a plane-wave PAW code, using PBE+D3, with spin. That is PBE, a GGA functional, with the D3(BJ) correction for dispersion forces. DFT starts from a learned potential's guess (PET-MAD or PET-OMat) where that lies near the starting structure, and from the starting structure too where the guess goes far. A few collinear magnetic orders are tried wherever a moment survives, and the relaxation keeps the starting symmetry unless such an order lowers it. All this is at 0 K, for perfectly ordered crystals, without zero-point energy, spin–orbit coupling or a Hubbard U."}, "notes": ["Ce's 4f electrons are in the valence. Functionals often place such levels poorly, and we haven't tested PBE+D3 on them."], "values": {"volume_Å3_per_atom": 16.15, "density_g_per_cm3": 11.54, "formation_energy_eV_per_atom": -0.612, "band_gap_eV": 0.0, "magnetic_order": "none"}, "structure": {"cell": {"a": 4.013}, "sites": [["Ce", "1a", 0, 0, 0], ["Rh", "3c", 0, 0.5, 0.5]], "relaxed_in": "PBE+D3", "starting_structure": "a measured one from the Crystallography Open Database", "before_relaxation": {"space_group": "Pm-3m", "cell": {"a": 4.023}, "sites": [["Ce", "1a", 0, 0, 0], ["Rh", "3c", 0, 0.5, 0.5]]}}, "measured": ["Measured at an unlisted temperature: a = 4.023 Å (Harris et al., Journal of the Less-Common Metals 29, 299, 1972; COD 1524497). The relaxed volume is 0.7% smaller."], "notes_on_the_results": {"notes": ["Relaxed CeRh₃: space group Pm-3m, 4 atoms in the primitive cell, 16.15 Å³ per atom, 11.54 g/cm³", "Neighbours: Ce has 12 Rh at 2.84 Å [cuboctahedron]. Rh has 4 Ce at 2.84 Å and 8 Rh at 2.84 Å [cuboctahedron].", "Formation energy: −0.612 eV per atom, from fcc Ce (space group Fm-3m) and fcc Rh (space group Fm-3m).", "Magnetism: no moments. No lower state came from starting with parallel spins.", "Band gap (PBE+D3): none, so it is a metal. The density of states at the Fermi level, averaged over about 0.1 eV, is 0.80 per eV per atom."]}, "run_times": {"this_calculation": ["PBE+D3 single point, 4 runs (4 atoms): from 3 s (500 k-points, light settings) to 11 s (500 k-points, spin-polarised, light settings) on 4 vCPUs (Intel Xeon), summing to 31 s.", "PBE+D3 relaxation, 2 runs (4 atoms): 16 s (9×9×9 k-mesh, 5 steps) and 41 s (3,456 k-points, 4 steps) on 4 vCPUs (Intel Xeon).", "PBE+D3 single point with band energies (4 atoms, 686 k-points, bands at 140 k-points): 7 s on 4 vCPUs (Intel Xeon).", "s-dftd3, D3 dispersion energies at several volumes (4 atoms): 1 s on 4 vCPUs (AMD EPYC).", "Together these used 6.4 vCPU-minutes."]}}